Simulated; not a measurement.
{"formula": "VPt5P", "space_group": "P4/mmm", "property": "orbital make-up of the electronic states", "method": {"name": "r²SCAN, with Löwdin's projections of the states", "program": "our DFT code", "known_error": "In our tests on 61 crystals, our DFT code and VASP agreed within 0.05 eV on a centre and 1 point on a share nine times in ten, but another choice of orbitals often changes a share by 10 to 60% of itself, and typically moves a centre by 0.1 eV, or by 0.3 for an early metal's d and 0.7 for a metal's p."}, "notes": ["Our DFT code projects the states on free atoms' orbitals, made orthogonal by Löwdin's method, and our own script averages over energy, so counts and shares are approximate.", "A shell's centre is the mean energy of the middle 80% of its filled states, over all its element's atoms, and its marks are the means around their 10% and 90% points. Its count includes its share of the bonds, so a formally empty shell has one too.", "Energies are from the Fermi level, and states are counted down to −12 eV, or −17 for V 3d and P 3p. A shell may have gaps between its marks, so its centre is a mean and needn't be a level. Weight in a distant band can pull a mark far out, and the centre too.", "Densities of states are of both spins, and are converged to about 5%, except beside narrow peaks and in dips. Those at the Fermi level are averaged over about 0.1 eV, so beside a steep edge they take in its tail.", "The rest of the states lies in shells that aren't named, such as most elements' outer s, or in no orbital, as between the atoms. Most metals' empty p shells aren't projected on, so their neighbours' counts and shares take in part of that weight.", "These states are calculated without spin–orbit coupling, which would split Pt 5d.", "The remaining notes are on the crystal's structure and ground state.", "r²SCAN can give a metal moments that are too large, or that the real one lacks, and can choose the wrong order."], "values": {"filled_shells": {"V 3d": {"electrons_per_atom": 3.7, "centre_eV": -2.21, "lower_mark_eV": -5.5, "upper_mark_eV": -0.2}, "Pt 5d": {"electrons_per_atom": 8.9, "centre_eV": -4.05, "lower_mark_eV": -6.5, "upper_mark_eV": -1.6}, "P 3p": {"electrons_per_atom": 3.5, "centre_eV": -6.64, "lower_mark_eV": -8.7, "upper_mark_eV": -2.2}}, "states_at_the_fermi_level_per_eV_per_atom": 0.42, "mean_states_per_eV_per_atom_in_ranges_from_the_fermi_level": {"−1.5 to 0 eV": 0.57, "−0.3 to 0 eV": 0.55, "0 to 0.3 eV": 0.36, "0 to 1.5 eV": 0.64}, "shares_at_the_fermi_level_percent": {"V 3d": 42, "Pt 5d": 40, "P 3p": 4, "the rest": 13}, "states_at_the_fermi_level_per_eV_per_atom_of_its_element": {"V 3d": 1.25, "Pt 5d": 0.24, "P 3p": 0.13}}, "structure": {"cell": {"a": 3.919, "c": 6.876}, "sites": [["V", "1a", 0, 0, 0], ["Pt", "1c", 0.5, 0.5, 0], ["Pt", "4i", 0, 0.5, 0.2886], ["P", "1d", 0.5, 0.5, 0.5]], "relaxed_in": "r²SCAN", "starting_structure": "a calculated one from the Alexandria database"}, "ground_state": {"method": "r²SCAN", "program": "our DFT code", "energy_above_hull_meV_per_atom": 0, "magnetic_order": "ferromagnetic"}, "notes_on_the_results": {"notes": ["Within 1.5 eV of the Fermi level the density of states, per eV and atom and averaged over about 0.1 eV, is highest (0.85) at +0.55 eV. Within 1.5 eV of the Fermi level it is lowest (0.33) at +0.10 eV."]}, "run_times": {"this_property": ["Our DFT code, r²SCAN single point with density of states (7 atoms, 405 k-points, 2,890-point k-mesh for the density of states, spin-polarised): 31 s on 16 vCPUs (AMD EPYC)."]}}